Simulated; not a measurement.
{"formula": "Sc2MgMn", "space_group": "P4/mmm", "property": "magnetic moments under pressure", "method": {"name": "r²SCAN, from cells of slightly less and more volume with the shape and atoms relaxed, at 0 K", "program": "dft", "known_error": "In our tests of r²SCAN on three strongly magnetic metals, the net moment's fall with pressure was within 12% of the measured one in two of them, but three times too small in YFe₂, and in 29 crystals whose d ln m/d ln V was 1 or more, another meta-GGA found no magnetic order in half, and typically differed by a factor of two in the rest."}, "notes": ["The remaining notes are on the crystal's structure and ground state.", "r²SCAN can give a metal moments that are too large, or that the real one lacks, and can choose the wrong order."], "values": {"log_moment_slope_with_log_volume": 0.45, "hydrostatic_bulk_modulus_GPa": 55.8}, "structure": {"cell": {"a": 3.429, "c": 7.288}, "sites": [["Sc", "2g", 0, 0, 0.2766], ["Mg", "1c", 0.5, 0.5, 0], ["Mn", "1d", 0.5, 0.5, 0.5]], "relaxed_in": "r²SCAN", "starting_structure": "a calculated one from the Alexandria database"}, "ground_state": {"method": "r²SCAN", "program": "dft", "energy_above_hull_meV_per_atom": 3, "magnetic_order": "ferromagnetic"}, "notes_on_the_results": {"notes": ["With 2% less and more volume (steps of 0.02 in ln V), and the shape and atoms relaxed, in the same magnetic order, the pressure changes by +1.16 and −1.08 GPa, which is a bulk modulus of 55.8 GPa. Each 1% of volume changes a by 0.30% and c by 0.40%.", "The integral of the spin density's size, which is 1.32 μB per atom, changes by −0.91% when squeezed and by +0.89% when stretched, so d ln m/d ln V is 0.45. The net moment changes by −0.031 and +0.028 μB per formula unit."]}, "run_times": {"this_property": ["r²SCAN relaxation in a fixed cell, 7 runs (4 atoms, 2,352 k-points, spin-polarised): from 9 s to 32 s (both of those: 1 step) on 16 vCPUs, summing to 1.8 min."]}}